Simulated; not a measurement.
{"formula": "CuAuO2", "space_group": "P6_3/mmc", "property": "electric field gradients and quadrupole couplings", "method": {"name": "r²SCAN", "program": "dft", "known_error": "These runs use the DFT code's usual PAW data, as the ground state did."}, "notes": ["The gradients are for atoms at rest. Vzz is the tensor's principal value of largest size. A coupling is the size of eQVzz/h, for the isotope's tabulated quadrupole moment Q (Stone, IAEA, INDC(NDS)-0833, 2021).", "Spin–orbit coupling is left out, which can move the gradients at and beside Au. In our tests it moved some heavy elements' by next to nothing, and Bi's in Bi₂Se₃ by over half.", "The gradients are those of the magnetic state, whose order, uneven filling of the orbitals or slight distortion can give a site a gradient or an asymmetry that the structure's symmetry forbids. Where it makes a site's atoms differ, the largest is given. An NQR line leaves out the hyperfine field of that order, which would split it.", "The remaining notes are on the crystal's structure and ground state.", "Without a U, r²SCAN can turn an insulating oxide or halide with moments into a metal.", "r²SCAN can give a metal moments that are too large, or that the real one lacks, and can choose the wrong order."], "caution": "Some of these results are doubtful; see the notes after them.", "values": {"sites": {"Cu": {"Vzz_1e21_V_per_m2": 0.63, "asymmetry": 0.0, "isotope": "63Cu", "quadrupole_coupling_size_MHz": 3.37, "highest_NQR_line_MHz": 1.69}, "Au": {"Vzz_1e21_V_per_m2": -23.7, "asymmetry": 0.0, "Vzz_axis": "along c (towards a neighbouring O)", "isotope": "197Au", "quadrupole_coupling_size_MHz": 313, "highest_NQR_line_MHz": 156}, "O": {"Vzz_1e21_V_per_m2": 6.95, "asymmetry": 0.0, "isotope": "17O", "quadrupole_coupling_size_MHz": 4.3, "highest_NQR_line_MHz": 1.29}}}, "structure": {"cell": {"a": 2.985, "c": 12.142}, "sites": [["Cu", "2a", 0, 0, 0], ["Au", "2c", "1/3", "2/3", 0.25], ["O", "4f", "1/3", "2/3", 0.0836]], "relaxed_in": "r²SCAN", "starting_structure": "a calculated one from the Alexandria database"}, "ground_state": {"method": "r²SCAN", "program": "dft", "energy_above_hull_meV_per_atom": 0, "magnetic_order": "ferromagnetic", "kind_of_order_is_decided_in_this_method": false}, "notes_on_the_results": {"notes": ["By Löwdin's projections in the DFT code, Au's d orbitals hold 9.43 electrons, and dxy + dx²−y² − (dxz + dyz)/2 − dz² is +0.42, with z along the axis of Vzz. These counts move charge from anions to cations, so they compare only between sites with like neighbours, and to about 0.03 electron. A positive imbalance makes Vzz more positive, but uneven p orbitals, which aren't counted, often outweigh it.", "The gradient at Au is less sure than the known error says. Those of linear gold(I) were 11 to 38% too small, and those of square-planar gold(III) up to 1.9 mm/s off, most of all where the measured one is near zero.", "At Cu and O, a coarser mesh of k-points may change the gradient by up to a quarter, or by 0.04 × 10²¹ V/m² where it is small.", "The remaining notes are on the crystal's structure and ground state.", "The magnetic order is undecided, since the lowest states are too close to rank with confidence.", "A non-collinear magnetic order, of which none was calculated, is likely to be lower."]}, "run_times": {"this_property": ["r²SCAN single point with electric field gradients (8 atoms, 5,103 k-points, spin-polarised): 1.8 min on 4 vCPUs (Intel Xeon).", "r²SCAN single point with electric field gradients on a coarser k-mesh as a check (8 atoms, 2,646 k-points, spin-polarised): 1.9 min on 4 vCPUs (Intel Xeon).", "r²SCAN single point (8 atoms, 1,156 k-points, spin-polarised): 65 s on 4 vCPUs (Intel Xeon).", "Together these used 19 vCPU-minutes."]}}